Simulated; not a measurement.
{"formula": "PbTi(BO3)2", "space_group": "R-3", "property": "effective masses", "method": {"name": "r²SCAN without spin–orbit coupling or phonons, as the bare bands' conductivity masses, averaged over each edge's carriers at 300 K", "program": "The DFT code and BoltzTraP2 26.3.1"}, "notes": ["A carrier's mass is the harmonic mean over directions.", "The distance to the next band is the least at one k-point, among the states within 0.1 eV of the edge.", "Spin–orbit coupling on its heavy atoms can change the masses markedly.", "Coordinates of k are in the reciprocal axes of the conventional cell.", "The remaining notes are on the crystal's structure and ground state.", "The gap in r²SCAN is typically 20 to 30% too narrow, by our tests."], "caution": "Some of these results are doubtful; see the notes after them.", "structure": {"cell": {"a": 4.936, "c": 16.221}, "sites": [["Pb", "3a", 0, 0, 0], ["Ti", "3b", 0, 0, 0.5], ["B", "6c", 0, 0, 0.2349], ["O", "18f", 0.0262, 0.432, 0.9039]], "relaxed_in": "r²SCAN", "starting_structure": "a calculated one, made by putting other elements into a structure from the Materials Project or the Crystallography Open Database and relaxing it with the learned potential PET-OMat"}, "values": {"electron_mass_mₑ": 3.9, "electron_masses_by_direction_mₑ": {"in the ab plane": 2.9, "along c": 12}, "electron_density_of_states_mass_mₑ": 5.7, "effective_density_of_conduction_states_at_300_K_per_cm3": 3.4e+20, "conduction_bottom_at": "zone-boundary point k = (0, 0, 1.5)", "distance_to_the_next_conduction_band_eV": 0.06, "hole_mass_mₑ": 2.7, "hole_masses_by_direction_mₑ": {"in the ab plane": 2.8, "along c": 2.7}, "hole_density_of_states_mass_mₑ": 7.3, "effective_density_of_valence_states_at_300_K_per_cm3": 4.9e+20, "valence_top_at": "near k = (0.07, 0.09, 0.11)", "distance_to_the_next_valence_band_eV": 0.81}, "ground_state": {"method": "r²SCAN", "program": "dft", "energy_above_hull_meV_per_atom": 12, "magnetic_order": "none"}, "notes_on_the_results": {"on_the_method": {"known_error": "We have no test on bands as narrow as its electrons', whose masses depend strongly on the functional, and whose real carriers often hop as small polarons, while in our tests the holes' masses of nine semiconductors were 13% off HSE06's."}}, "run_times": {"this_property": ["r²SCAN single point with band energies, 2 runs (10 atoms, 98 k-points): 6 s (bands at 1 k-point) and 9 s (bands at 114 k-points) on 4 vCPUs (Intel Xeon).", "r²SCAN single point with band energies, 4 runs (10 atoms, 98 k-points): from 5 s to 14 s (both of those: bands at 320 k-points) on 16 vCPUs, summing to 38 s.", "BoltzTraP2, band interpolation and Boltzmann transport (10 atoms, 4 bands, 645 irreducible k-points): 12 s on 4 vCPUs (AMD EPYC).", "Together these used 12 vCPU-minutes."]}}